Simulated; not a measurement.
{"formula": "Ca2Mg3Ag", "space_group": "P6_3/mmc", "property": "plasma frequency and Fermi velocity", "method": {"name": "r²SCAN", "program": "The DFT code and BoltzTraP2 26.3.1", "known_error": "In our tests on 28 metals, its plasma frequencies missed the measured ones by 13% in the median and were mostly too high, most of all in the magnets Fe and FeSn, at 1.7 and 2.6 times the measured."}, "notes": ["BoltzTraP2 interpolated the bands from 2464 irreducible k-points. The sums over the Fermi surface are at 300 K, without spin–orbit coupling. The plasma frequency is Drude's, unscreened. All electrons are taken to have one mean free path λ, which isn't calculated. Correlations that make electrons heavier are left out."], "structure": {"cell": {"a": 6.083, "c": 9.724}, "sites": [["Ca", "4f", "1/3", "2/3", 0.0588], ["Mg", "6h", 0.836, 0.672, 0.25], ["Ag", "2a", 0, 0, 0]], "relaxed_in": "r²SCAN", "starting_structure": "a calculated one from the Alexandria database"}, "values": {"plasma_frequency_eV": 4.43, "rms_fermi_velocity_1e5_m_per_s": 5.24, "resistivity_times_mean_free_path_1e-16_ohm_m2": 14.7, "lowest_plasma_frequency_eV": 4.39, "highest_plasma_frequency_eV": 4.45, "resistivity_times_mean_free_path_along_best_axis_1e-16_ohm_m2": 14.1, "resistivity_times_mean_free_path_along_worst_axis_1e-16_ohm_m2": 15.9}, "ground_state": {"method": "r²SCAN", "program": "dft", "energy_above_hull_meV_per_atom": 20, "magnetic_order": "none"}, "notes_on_the_results": {"notes": ["The plasma frequency is 4.45 eV in the ab plane and 4.39 along c, with a root mean square of 4.43. On their own k-mesh, these sums have 0.71 states per eV and atom at the Fermi level.", "The resistivity times λ is 14.1 × 10⁻¹⁶ Ω m² in the ab plane and 15.9 along c, with a harmonic mean of 14.7."]}, "run_times": {"this_property": ["r²SCAN single point with band energies (12 atoms, 196 k-points, bands at 30 k-points): 18 s on 4 vCPUs (AMD EPYC).", "r²SCAN single point with band energies, 11 runs (12 atoms, 196 k-points): from 9 s (bands at 64 k-points) to 48 s (bands at 1,232 k-points) on 16 vCPUs (AMD EPYC), summing to 4.0 min.", "BoltzTraP2, band interpolation and Boltzmann transport, 6 runs (12 atoms, 7 bands): from 5 s (30 irreducible k-points) to 66 s (2,464 irreducible k-points) on 4 vCPUs (AMD EPYC), summing to 1.8 min.", "Together these used 73 vCPU-minutes."]}}